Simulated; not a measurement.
{"what": "Modifying a surface, as before an etch: H replaced by F, on diamond(100)-(2×1), with one H on each dimer atom", "coverage": "16 exchanges in the cell, which is 15.8 per nm², or 1 for each (1×1) cell of the unreconstructed face", "series": "The coverage changes, through 1, 4, 8, 12 and 16 in the cell.", "method": "Plane-wave PAW DFT in our DFT code, with a smooth cutoff centred on 570 eV, a Γ-centred 3×3 mesh, a dipole correction, and Gaussian smearing of 0.02 eV, extrapolated to zero. Slabs and gases were relaxed in r²SCAN+rVV10. RPBE, rev-vdW-DF2 and HSE06 are single points on the r²SCAN+rVV10 structures and lattice, and of those only rev-vdW-DF2 has dispersion. The cell keeps the untreated lattice, so a modified layer can be strained. Energies have no zero-point, thermal or spin–orbit terms, and none is a barrier. Each slab's energy had a search for lower electronic states, spin-polarised ones included (a lighter one in HSE06). Each gas is the lowest of a few shapes, in each functional's own lowest spin, which needn't be the measured ground state.", "starting_surface": "C₁₂₈H₃₂, over 101.2 Å². The slab was cut from the bulk crystal, with 8 atomic layers and a back of H-ended dimers. The lowest 3 layers and their H are held.", "search": "Basin hopping with short anneals, on the learned potentials PET-MAD-XS and PET-MAD-S (1.6), which have no spin, tried 26,896 structures, with the added atoms on the surface, in its bonds and beneath it. The lowest structures from other starting surfaces, at a lower coverage (repeated at other sites) and with other added elements were also tried here, first on a learned potential. The surface's own atoms could move, but none was added or lost beyond the exchange, which fixes only the net composition. A structure didn't count if a molecule had come off (but for a hydride that hydrogen bonds hold), if two like added atoms had bonded, if one lay among the held atoms, or if it stood over 6 Å above the starting top. DFT calculated 5 of them and relaxed 2, with PET-MAD-S choosing the optimiser's steps. The lowest in this cell needn't be the real surface's form, nor one that it can reach.", "known_errors": "This kind's check against measurements passed for structures, and missed for energies and levels. In r²SCAN+rVV10, 25 bond lengths of adatoms on metals, Si and Ge were off by a mean 1.3% (0.03 Å), and the commonest site was right in all 30 layers, though for I on Ni(100) the lowest structure was a rebuilt one, and not the measured overlayer. It overbound H, O, Cl and I on metals by a mean 12% of the bond to the free atom (0.41 eV in 14 cases, against a mark of 8%), and by 28% in the four with a halogen. On those 14, rev-vdW-DF2 erred by 12% and RPBE by 5%. They take the lowest calculated coverage, which can be below the measured one. In r²SCAN+rVV10, eight changes of a work function, ionisation energy or electron affinity were off by a mean 38% (0.51 eV, against a mark of 25%), and 11 of 12 measured signs were right. The largest error was 87% (2.6 eV), for O on diamond, where the search found a rebuilt layer that the real surface needn't have. No binding energy was checked on a semiconductor. Against nine measured enthalpies of reactions among main-group gases, the bare electronic energies were off by a mean 2% (0.16 eV) in r²SCAN+rVV10, 8% in RPBE, 5% in rev-vdW-DF2 and 2% in HSE06. Against four of tungsten's fluorides, which also lack spin–orbit coupling, r²SCAN+rVV10 overbound by a mean 7% (0.9 eV). Removal energies haven't been checked against measurements, and aren't etch rates. They can jump by several eV between coverages, with how well the hole heals. Of about 1,600 whose remaining atoms another calculation also reached, a fifth were over 10% lower with the rest in its lowest known form. RPBE's removal energies can be far below the others'. In one test each on Si, TiN and HfO₂, relaxing the slabs in RPBE at its own volume raised them by 1, 5 and 19% (up to 0.65 eV), which closed under a fifth of that difference. A second search, twice as hard and from another seed, ended over 0.05 eV a cell above or below the first in 3 of 78 plain overlayers, and in 33 of 76 rebuilt layers. Those 33 differed by a median 3% of the mean reaction energy (0.04 eV), and four by over 10%. On the same structures and one k-point, VASP differed from our DFT code by a mean 0.7% in both 173 reaction energies (0.01 eV) and 100 removal energies (0.03 eV).", "lowest_structure_in_r²SCAN+rVV10": "The added atoms lie on the surface, and break none of its back bonds.", "reaction_energies_eV (negative is downhill)": [{"reaction": "H(surface) + HF(g) → F(surface) + H₂(g)", "mean_from_the_starting_surface": {"r²SCAN+rVV10": 1.0, "RPBE": 1.24, "rev-vdW-DF2": 1.01, "HSE06": 1.23}, "methods_on_its_sign": "they agree", "mean_from_12_to_16_in_the_cell": {"r²SCAN+rVV10": 1.35, "RPBE": 1.64, "rev-vdW-DF2": 1.37, "HSE06": 1.59}}, {"reaction": "H(surface) + 1/2 F₂(g) → F(surface) + 1/2 H₂(g)", "mean_from_the_starting_surface": {"r²SCAN+rVV10": -1.81, "RPBE": -1.45, "rev-vdW-DF2": -1.7, "HSE06": -1.68}, "methods_on_its_sign": "they agree"}], "taking_off_an_atom": {"about": "The energy to take one atom of the surface into the gas, alone or with ligands from within 5 Å. PET-MAD-S ranked up to 12 unlike atoms that have enough within that reach, mostly with only their own and the nearest others, and DFT relaxed what the easiest of those left behind. That had no further search, so each value is an upper bound on its reaction's energy in this cell. A lone atom was taken from a modified site. Bonds and moves are net changes, since a like atom can drop into the hole. Only these products were tried.", "from_this_surface": [{"leaves_as": "CF(g)", "its_unpaired_electrons_in_r²SCAN+rVV10": 1, "energy_eV": {"r²SCAN+rVV10": 8.58, "RPBE": 7.4, "rev-vdW-DF2": 8.44, "HSE06": 8.79}, "methods_on_the_sign": "they agree", "bonds_cut": {"C–C": 3}, "its_ligands": "It had 1 of its 1 ligand already.", "atoms_tried": 3, "largest_move_of_the_rest_Å": 0.76}, {"leaves_as": "CF₂(g)", "its_unpaired_electrons_in_r²SCAN+rVV10": 0, "energy_eV": {"r²SCAN+rVV10": 8.43, "RPBE": 6.9, "rev-vdW-DF2": 8.19, "HSE06": 8.45}, "methods_on_the_sign": "they agree", "bonds_cut": {"C–C": 3, "C–F": 1}, "its_ligands": "It had 1 of its 2 ligands, and took 1 from other atoms.", "atoms_tried": 3, "largest_move_of_the_rest_Å": 0.35, "doubts": ["Some of these results are doubtful; see the notes after them."], "with_the_rest_in_its_lowest_known_form": {"about": "Another calculation reached a lower structure of the remaining atoms, from another starting surface on the same held atoms. Getting there from this one may take several hops, which weren't calculated.", "energy_eV": {"r²SCAN+rVV10": 7.67, "RPBE": 6.16, "rev-vdW-DF2": 7.38, "HSE06": 7.62}}, "notes_on_the_results": {"doubts": ["In rev-vdW-DF2 the program warned of: uncompensated moments, unconfirmed state.", "In HSE06 the program warned of: uncompensated moments."]}}, {"leaves_as": "CF₄(g)", "its_unpaired_electrons_in_r²SCAN+rVV10": 0, "energy_eV": {"r²SCAN+rVV10": 7.11, "RPBE": 5.45, "rev-vdW-DF2": 7.02, "HSE06": 6.81}, "methods_on_the_sign": "they agree", "bonds_cut": {"C–C": 3, "C–F": 3}, "its_ligands": "It had 1 of its 4 ligands, and took 3 from other atoms.", "atoms_tried": 3, "largest_move_of_the_rest_Å": 0.38}], "from_the_starting_surface": [{"leaves_as": "CH(g)", "its_unpaired_electrons_in_r²SCAN+rVV10": 1, "energy_eV": {"r²SCAN+rVV10": 10.74, "RPBE": 10.02, "rev-vdW-DF2": 10.79, "HSE06": 11.13}, "methods_on_the_sign": "they agree", "bonds_cut": {"C–C": 3}, "its_ligands": "It had 1 of its 1 ligand already.", "atoms_tried": 3, "largest_move_of_the_rest_Å": 0.38}]}, "the_modified_layer": {"about": "All in r²SCAN+rVV10, as means over each group. For the surface's own atoms, two numbers are the values before and after the modification. Bonds are judged by distance. A back bond joins two of the starting surface's atoms, other than H and terminal groups, and counts as broken once it's 25% longer or another atom has gone into it. ICOHP (more negative for a stronger covalent bond, and not a bond energy) and the bond order ICOBI come from our DFT code's own, still provisional projection, and compare only between bonds of the same elements. Bader's charges are left out where their basins are in doubt. Löwdin's depend on the projection, and show only trends.", "added_atoms": [{"atoms": "16 F, bonded to 1 C", "height_over_those_Å": 1.27, "Bader_charge_e": -0.65, "Löwdin_charge_e": -0.22, "F–C": {"length_Å": 1.347, "ICOHP_eV": -13.04, "ICOBI": 0.92}}], "lowest_and_highest_added_atom_over_the_starting_top_Å": [0.23, 0.26], "mean_distance_to_the_nearest_like_added_atom_Å": {"F": 2.5}, "the_surface's_atoms": [{"atoms": "16 C, bonded to 1 F of the added atoms", "rise_Å": 0.0, "Bader_charge_e": [0.01, 0.65], "change_of_Löwdin_charge_e": 0.46, "back_bonds_an_atom": {"before": 3.0, "kept": 3.0}, "kept_back_bonds": {"to": "C", "length_Å": [1.566, 1.566], "ICOHP_eV": [-10.07, -10.18], "ICOBI": [0.961, 0.917]}}], "broken_back_bonds_in_the_cell": 0}, "levels_eV": {"about": "The edges are the highest filled and lowest empty levels on the mesh, from the vacuum over the top face. The whole slab's are often states of its untreated back, so the upper half's take only levels with a third or more of their weight above about the starting slab's middle, and can jump by 1 eV or more as a level crosses that share. They are a thin slab's, which may be surface states, and aren't the bulk's ionisation energy or electron affinity.", "edges": {"r²SCAN+rVV10": {"before": {"whole_slab": [-4.39, -0.44], "upper_half": [-4.39, -0.44]}, "after": {"whole_slab": [-8.27, -4.6], "upper_half": [-8.27, -3.26]}}, "HSE06": {"before": {"whole_slab": [-4.87, -0.55], "upper_half": [-4.87, -0.55]}, "after": {"whole_slab": [-9.03, -4.95], "upper_half": [-9.03, "none near the gap"]}}}, "rise_of_the_vacuum_level_over_the_held_atoms'_potential": {"r²SCAN+rVV10": 4.16, "RPBE": 3.96, "rev-vdW-DF2": 4.03, "HSE06": 4.4}}, "other_structures": {"others_that_r²SCAN+rVV10_relaxed_to_within_0.01_to_0.2_eV_a_cell": 0}, "structure": {"about": "Relaxed in r²SCAN+rVV10, in Cartesian Å, and without its 80 deepest atoms.", "cell": [[10.062, 0.0, 0.0], [0.0, 10.062, 0.0], [0.0, 0.0, 28.0]], "added": ["F 5.03 3.78 10.39", "F 7.55 3.78 10.39", "F 2.52 8.81 10.39", "F 5.03 8.81 10.39", "F 2.52 3.78 10.39", "F 0.00 3.78 10.39", "F 0.00 8.81 10.39", "F 7.55 8.81 10.39", "F 7.55 6.28 10.36", "F 2.52 6.28 10.36", "F 5.03 1.25 10.36", "F 5.03 6.28 10.36", "F 7.55 1.25 10.36", "F 0.00 1.25 10.36", "F 0.00 6.28 10.36", "F 2.52 1.25 10.36"], "others": ["C 7.55 8.37 9.12", "C 7.55 3.34 9.12", "C 2.52 8.37 9.12", "C 2.52 3.34 9.12", "C 5.03 8.37 9.12", "C 5.03 3.34 9.12", "C 0.00 8.37 9.12", "C 0.00 3.34 9.12", "C 7.55 6.75 9.10", "C 2.52 6.75 9.10", "C 5.03 1.72 9.10", "C 5.03 6.75 9.10", "C 7.55 1.72 9.10", "C 0.00 1.72 9.10", "C 0.00 6.75 9.10", "C 2.52 1.72 9.10", "C 6.29 3.72 8.31", "C 3.77 3.72 8.31", "C 6.29 8.75 8.31", "C 8.80 3.72 8.31", "C 1.26 3.72 8.31", "C 3.77 8.75 8.31", "C 8.80 8.75 8.31", "C 1.26 8.75 8.31", "C 6.29 6.39 8.29", "C 3.77 6.39 8.29", "C 6.29 1.36 8.29", "C 8.80 6.39 8.29", "C 1.26 6.39 8.29", "C 3.77 1.36 8.29", "C 8.80 1.36 8.29", "C 1.26 1.36 8.29", "C 6.29 5.04 7.49", "C 3.77 5.04 7.49", "C 6.29 0.01 7.49", "C 8.80 5.04 7.49", "C 1.26 5.04 7.49", "C 3.77 0.01 7.49", "C 8.80 0.01 7.49", "C 1.26 0.01 7.49", "C 6.29 7.59 7.31", "C 6.29 2.56 7.31", "C 3.77 7.59 7.31", "C 3.77 2.56 7.31", "C 8.80 7.59 7.31", "C 8.80 2.56 7.31", "C 1.26 7.59 7.31", "C 1.26 2.56 7.31", "C 5.03 5.04 6.57", "C 7.55 5.04 6.57", "C 2.52 5.04 6.57", "C 5.03 0.01 6.57", "C 0.00 5.04 6.57", "C 7.55 0.01 6.57", "C 0.00 0.01 6.57", "C 2.52 0.01 6.57", "C 5.03 7.59 6.46", "C 5.03 2.56 6.46", "C 7.55 7.59 6.46", "C 7.55 2.56 6.46", "C 0.00 7.59 6.46", "C 2.52 7.59 6.46", "C 2.52 2.56 6.46", "C 0.00 2.56 6.46"]}, "run_times": ["r²SCAN+rVV10 relaxation of the starting surface in our DFT code, with other functionals' single points (160 atoms): 915 s on 16 vCPUs (Intel Xeon).", "r²SCAN+rVV10 relaxations of a gas in our DFT code, with other functionals' single points, 7 runs (2 to 5 atoms): 29 to 1,851 s each on 8 vCPUs (AMD EPYC).", "relaxations with the treatment undone, on the learned potential PET-MAD-S (1.6): 195 s on 16 vCPUs (Intel Xeon).", "r²SCAN+rVV10 relaxations of the surfaces that products leave behind, in our DFT code, with other functionals' single points, 3 runs (158 atoms): 6,052 to 14,430 s each on 16 vCPUs (AMD EPYC 9755, Intel Xeon).", "HSE06 single points in our DFT code, from r²SCAN+rVV10's states, 3 runs (157 to 158 atoms): 47 to 231 s each on one H100.", "a look for atoms to remove, on the learned potential PET-MAD-S (1.6): 74 s on 16 vCPUs (Intel Xeon).", "basin hopping on the learned potentials PET-MAD-XS and PET-MAD-S (1.6), 2 runs (160 atoms): 6,943 to 11,049 s each on 16 vCPUs (AMD EPYC, Intel Xeon).", "r²SCAN+rVV10 relaxations of a coverage's candidates in our DFT code, with other functionals' single points (160 atoms): 2,335 s on 16 vCPUs (Intel Xeon).", "relaxations with a learned potential, and not DFT, 5 runs (160 atoms): 1 to 2 s each on one shared H100."]}